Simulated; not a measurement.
{"formula": "KLiAgPS4", "space_group": "I-4", "property": "band gap", "method": {"name": "HSE06, without phonons or spin–orbit coupling, but for the values that name the coupling", "program": "dft", "known_error": "In our tests on 80 compounds of Cu or Ag, HSE06 missed the measured gap by 0.35 eV on average, and was usually too narrow."}, "notes": ["Coordinates of k are in the reciprocal axes of the conventional cell."], "structure": {"cell": {"a": 6.55, "c": 8.207}, "sites": [["K", "2a", 0, 0, 0], ["Li", "2c", 0, 0.5, 0.25], ["Ag", "2d", 0, 0.5, 0.75], ["P", "2b", 0, 0, 0.5], ["S", "8g", 0.176, 0.1887, 0.3579]], "relaxed_in": "r²SCAN", "starting_structure": "a calculated one from the Open Quantum Materials Database"}, "values": {"band_gap_eV": 2.98, "gap_type": "direct", "valence_top_at": "zone-boundary point k = (0, 0, 1)", "conduction_bottom_at": "zone-boundary point k = (0, 0, 1)", "least_direct_gap_eV": 2.98, "band_gap_with_spin_orbit_eV": 2.97}, "ground_state": {"method": "r²SCAN", "program": "dft", "energy_above_hull_meV_per_atom": 0, "band_gap_eV": 2.23, "magnetic_order": "none"}, "notes_on_the_results": {"notes": ["The gap with spin–orbit coupling is HSE06's, less the 0.01 eV that the coupling takes from the gap in r²SCAN on this structure."]}, "run_times": {"this_property": ["HSE06 single point with band energies (8 atoms, 4×4×4 k-mesh, bands at 1 k-point): 7 s on 16 vCPUs (AMD EPYC).", "r²SCAN+SOC single point with band energies (8 atoms, 4×4×4 k-mesh, with a search for the band edges over many further k-points): 10 s on 16 vCPUs (AMD EPYC).", "Together these used 4.5 vCPU-minutes.", "Of these, the runs added for a study of the band edges with spin–orbit coupling (methods run: r²SCAN+SOC) used 2.7 vCPU-minutes.", "A calculation may also rest on runs that weren't added for it."]}}